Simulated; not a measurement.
{"formula": "TiGe2O6", "space_group": "C2/c", "property": "elastic stiffness", "method": {"name": "r²SCAN, from the stresses under strains of about 1% with the atoms relaxed, at 0 K", "program": "dft", "known_error": "In our tests of r²SCAN on semiconductors and insulators without moments, the bulk modulus was typically 6% from the measured one (167 crystals), and the shear modulus 4%, mostly too high (57)."}, "notes": ["The constants are the independent ones, in Voigt's notation, with x along a and y in the plane of a and b.", "The first three moduli are a polycrystal's, as Hill's means of Reuss's and Voigt's bounds, and they give the sound speeds and the Debye temperature. The hydrostatic bulk modulus is a single crystal's, in the limit of zero pressure. The minimum conductivity is Cahill's estimate of what vibrations alone would carry in the same solid fully disordered, at high temperature, and isn't the crystal's.", "An elastically stable crystal can still have unstable vibrations.", "The remaining notes are on the crystal's structure and ground state.", "In a wide-gap oxide of Ti, V, Nb, Ta, Mo or W, the gap in r²SCAN is typically 0 to 15% below the measured edge of absorption, by our tests."], "structure": {"cell": {"a": 9.968, "b": 8.891, "c": 5.554, "beta": 109.84}, "sites": [["Ti", "4e", 0, 0.1019, 0.25], ["Ge", "8f", 0.2049, 0.4139, 0.2571], ["O", "8f", 0.1076, 0.0681, 0.6252], ["O", "8f", 0.1345, 0.4768, 0.9442], ["O", "8f", 0.1418, 0.23, 0.2447]], "relaxed_in": "r²SCAN", "starting_structure": "a calculated one from the Materials Project"}, "values": {"bulk_modulus_GPa": 95.4, "shear_modulus_GPa": 54.2, "young_modulus_GPa": 137, "poisson_ratio": 0.26, "elastically_stable": true, "elastic_constants_GPa": {"C11": 165, "C12": 64.6, "C13": 62.0, "C22": 155, "C23": 59.0, "C33": 169, "C44": 50.7, "C55": 57.9, "C66": 65.4, "C15": 13.4, "C25": -4.1, "C35": -1.6, "C46": -4.2}, "density_g_per_cm3": 4.15, "hydrostatic_bulk_modulus_GPa": 95.4, "bulk_modulus_bounds_GPa": [95.4, 95.5], "shear_modulus_bounds_GPa": [53.5, 55.0], "universal_anisotropy_index": 0.14, "bulk_over_shear_modulus": 1.76, "young_moduli_along_x_y_z_GPa": [124, 121, 136], "linear_compressibilities_along_x_y_z_per_TPa": [3.37, 3.74, 3.37], "longitudinal_sound_speed_km_per_s": 6.36, "transverse_sound_speed_km_per_s": 3.62, "mean_sound_speed_km_per_s": 4.02, "debye_temperature_K": 511, "minimum_lattice_thermal_conductivity_W_per_m_K": 1.4}, "ground_state": {"method": "r²SCAN", "program": "dft", "energy_above_hull_meV_per_atom": 51, "magnetic_order": "none"}, "notes_on_the_results": {"notes": ["The remaining notes are on the crystal's structure and ground state.", "The crystal's relaxation began in space group P2_1/c with 36 atoms in the primitive cell, and ended within 0.03 Å of the higher symmetry of space group C2/c."]}, "run_times": {"this_property": ["r²SCAN relaxation in a fixed cell for the elastic constants, 9 runs (18 atoms, 90 k-points): from 9 s (1 step) to 50 s (6 steps) on 16 vCPUs (Intel Xeon), summing to 4.2 min."]}}